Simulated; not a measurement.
{"formula": "CaSc3Pd4", "space_group": "R-3m", "property": "plasma frequency and Fermi velocity", "method": {"name": "r²SCAN", "program": "The DFT code and BoltzTraP2 26.3.1", "known_error": "In our tests on 28 metals, its plasma frequencies missed the measured ones by 13% in the median and were mostly too high, most of all in the magnets Fe and FeSn, at 1.7 and 2.6 times the measured."}, "notes": ["BoltzTraP2 interpolated the bands from 1030 irreducible k-points. The sums over the Fermi surface are at 300 K, without spin–orbit coupling. The plasma frequency is Drude's, unscreened. All electrons are taken to have one mean free path λ, which isn't calculated. Correlations that make electrons heavier are left out."], "values": {"plasma_frequency_eV": 5.32, "rms_fermi_velocity_1e5_m_per_s": 6.09, "resistivity_times_mean_free_path_1e-16_ohm_m2": 11.0, "lowest_plasma_frequency_eV": 4.97, "highest_plasma_frequency_eV": 5.49, "resistivity_times_mean_free_path_along_best_axis_1e-16_ohm_m2": 10.4, "resistivity_times_mean_free_path_along_worst_axis_1e-16_ohm_m2": 12.5}, "structure": {"cell": {"a": 4.686, "c": 23.712}, "sites": [["Ca", "3a", 0, 0, 0], ["Sc", "3b", 0, 0, 0.5], ["Sc", "6c", 0, 0, 0.2477], ["Pd", "6c", 0, 0, 0.1305], ["Pd", "6c", 0, 0, 0.3858]], "relaxed_in": "r²SCAN", "starting_structure": "a calculated one from the Alexandria database"}, "ground_state": {"method": "r²SCAN", "program": "dft", "energy_above_hull_meV_per_atom": 33, "magnetic_order": "none"}, "notes_on_the_results": {"notes": ["The plasma frequency is 5.49 eV in the ab plane and 4.97 along c, with a root mean square of 5.32. On their own k-mesh, these sums have 0.55 states per eV and atom at the Fermi level.", "The resistivity times λ is 10.4 × 10⁻¹⁶ Ω m² in the ab plane and 12.5 along c, with a harmonic mean of 11.0.", "The remaining notes are on the crystal's structure and ground state.", "The crystal lies 33 meV per atom above another structure of this formula, one built by analogy with a form of LiSc₃Pd₄, in space group P4/mmm."]}, "run_times": {"this_property": ["r²SCAN single point with band energies, 2 runs (8 atoms, 338 k-points): 14 s (bands at 58 k-points) and 17 s (bands at 144 k-points) on 4 vCPUs.", "r²SCAN single point with band energies, 5 runs (8 atoms, 338 k-points): from 12 s (bands at 396 k-points) to 31 s (bands at 1,030 k-points) on 16 vCPUs, summing to 89 s.", "BoltzTraP2, band interpolation and Boltzmann transport, 4 runs (8 atoms, 5 bands): from 6 s (58 irreducible k-points) to 11 s (1,030 irreducible k-points) on 4 vCPUs (Intel Xeon), summing to 29 s.", "Together these used 28 vCPU-minutes."]}}